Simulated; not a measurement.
{"formula": "Sr4InGa3", "space_group": "Pmm2", "property": "orbital make-up of the electronic states", "method": {"name": "r²SCAN, with Löwdin's projections of the states", "program": "our DFT code", "known_error": "In our tests on 61 crystals, our DFT code and VASP agreed within 0.05 eV on a centre and 1 point on a share nine times in ten, but another choice of orbitals often changes a share by 10 to 60% of itself, and typically moves a centre by 0.1 eV, or by 0.3 for an early metal's d and 0.7 for a metal's p."}, "notes": ["Our DFT code projects the states on free atoms' orbitals, made orthogonal by Löwdin's method, and our own script averages over energy, so counts and shares are approximate.", "A shell's centre is the mean energy of the middle 80% of its filled states, over all its element's atoms, and its marks are the means around their 10% and 90% points. Its count includes its share of the bonds, so a formally empty shell has one too.", "Energies are from the Fermi level, and states are counted down to −17 eV. A shell may have gaps between its marks, so its centre is a mean and needn't be a level. Weight in a distant band can pull a mark far out, and the centre too.", "Densities of states are of both spins, and are converged to about 5%, except beside narrow peaks and in dips. Those at the Fermi level are averaged over about 0.1 eV, so beside a steep edge they take in its tail.", "The rest of the states lies in shells that aren't named, such as most elements' outer s, or in no orbital, as between the atoms. Most metals' empty p shells aren't projected on, so their neighbours' counts and shares take in part of that weight.", "The empty d shell of Sr is projected on for the shares, and not for the counts.", "The d shell of Sr is wide enough to take in part of the neighbours' states, so its weight at the Fermi level can be too high.", "These states are calculated without spin–orbit coupling, which would split In 5p."], "structure": {"cell": {"a": 4.491, "b": 4.848, "c": 11.989}, "sites": [["Sr", "1a", 0, 0, 0], ["Sr", "1b", 0, 0.5, 0.4877], ["Sr", "1c", 0.5, 0, 0.2747], ["Sr", "1d", 0.5, 0.5, 0.7798], ["In", "1a", 0, 0, 0.6993], ["Ga", "1b", 0, 0.5, 0.1912], ["Ga", "1c", 0.5, 0, 0.5625], ["Ga", "1d", 0.5, 0.5, 0.0821]], "relaxed_in": "r²SCAN", "starting_structure": "a calculated one from the Alexandria database"}, "values": {"filled_shells": {"In 5s": {"electrons_per_atom": 1.4, "centre_eV": -5.19, "lower_mark_eV": -7.2, "upper_mark_eV": -2.5}, "In 5p": {"electrons_per_atom": 2.8, "centre_eV": -1.32, "lower_mark_eV": -4.9, "upper_mark_eV": -0.2}, "Ga 4s": {"electrons_per_atom": 1.4, "centre_eV": -5.81, "lower_mark_eV": -7.6, "upper_mark_eV": -2.9}, "Ga 4p": {"electrons_per_atom": 2.8, "centre_eV": -1.4, "lower_mark_eV": -4.8, "upper_mark_eV": -0.2}}, "states_at_the_fermi_level_per_eV_per_atom": 0.72, "mean_states_per_eV_per_atom_in_ranges_from_the_fermi_level": {"−1.5 to 0 eV": 0.73, "−0.3 to 0 eV": 1.02, "0 to 0.3 eV": 0.68, "0 to 1.5 eV": 0.56}, "shares_at_the_fermi_level_percent": {"Ga 4p": 42, "Sr 4d": 37, "In 5p": 14, "Ga 4s": 1, "the rest": 5}, "states_at_the_fermi_level_per_eV_per_atom_of_its_element": {"Sr 4d": 0.54, "In 5s": 0.018, "In 5p": 0.8, "Ga 4s": 0.015, "Ga 4p": 0.81}}, "ground_state": {"method": "r²SCAN", "program": "our DFT code", "energy_above_hull_meV_per_atom": 35, "magnetic_order": "none"}, "notes_on_the_results": {"notes": ["Within 1.5 eV of the Fermi level the density of states, per eV and atom and averaged over about 0.1 eV, is highest (1.16) at −0.20 eV. It stays above half of that from −0.78 to +0.33 eV. Within 1.5 eV of the Fermi level it is lowest (0.35) at +0.70 eV."]}, "run_times": {"this_property": ["Our DFT code, r²SCAN single point with density of states, 2 runs (8 atoms, 192 k-points, 1,260-point k-mesh for the density of states): 41 to 54 s each on 16 vCPUs (AMD EPYC).", "Of these, the runs added for the analysis of the shells (methods run: r²SCAN) used 14 vCPU-minutes.", "Of these, the runs added for the analysis of the Fermi level (methods run: r²SCAN) used 11 vCPU-minutes.", "A calculation may also rest on runs that weren't added for it."]}}